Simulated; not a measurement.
{"material": "Ba(110) on V-ended VB₂(0001) (aluminium diboride structure)", "family": "metal films on borides", "design": {"metal": "Ba(110)", "substrate": "VB2(0001):V"}, "interface": "Ba(110) on V-ended VB₂(0001) (aluminium diboride structure)", "metal_structure": "bcc", "model": "A clean film on a clean face, at 0 K. It is strained to a common cell with at least six of its atoms to a layer, and never to a smaller one or a multiple of that, even where the two lattices match, so it usually meets the face at many different sites. The work of adhesion is the work to part them, or twice the metal's surface energy if that is less. The contact angle follows from it by the Young–Dupré equation.", "method": "r²SCAN+rVV10 with PAW at 450 eV, in the DFT code. The learned potential PET-MAD searched for the face's reconstruction and the film's placing, and DFT relaxed the lowest that it found, with the ceramic's lower half held and the film's outer layers rigid. There is no dipole correction. Each material's crystal and surface energy, and an insulator's band edges, were calculated once beforehand, and aren't among this design's timed runs.", "check_against_measurements": {"summary": "The work of adhesion was compared with published wetting, mostly read at second hand (Samsonov 1973, Passerone 2006 and 2007, and others). Nearly all is of liquid drops, whose works were divided by 0.78, the median ratio of the liquids' measured tensions to the calculated surface energies. On 18 pairs, changes were 1.21 J/m² off, against 1.36 for predicting none. All 18 were calculated to wet fully, though 13 were measured at over 90°, perhaps on oxidised faces. Each value is then twice the metal's surface energy, whatever the substrate. With one disputed pair, Cu on TiB₂, the method is no better than predicting no change. The height is unchecked. Those pairs are all on TiB₂, ZrB₂ and HfB₂, so the other borides are unchecked, as are films of Sb, Bi and compounds.", "properties": {"work of adhesion": {"bar": "missed, with an error in a change of 1.21 J/m² where at most 0.45 was allowed, and 55% of signs right where 80% were needed", "least_change_taken_as_resolved": "1.3 J/m²"}}}, "known_limit": "The work to part is the strained film's, while the metal's surface energy is the unstrained one. The contact angle, the cap on the work of adhesion and any interface energy therefore mix the two, and may be biased where the strain changes the film's area by over 5%, as it does in this cell. The size of that bias wasn't calculated.", "work_of_adhesion_J_per_m2": 0.8, "work_to_part_J_per_m2": 2.03, "work_to_part_before_sides_relax_J_per_m2": 2.07, "work_to_part_by_PET_MAD_J_per_m2": 1.68, "given_back_as_sides_relax_J_per_m2": {"film": 0.03, "ceramic": 0.01}, "contact_angle_degrees": 0, "metal_surface_energy_J_per_m2": 0.4, "ceramic_surface_energy_mean_of_both_faces_J_per_m2": 3.79, "first_layer_above_highest_ceramic_atom_angstrom": 2.84, "first_layer_to_nearest_ceramic_atom": {"Ba–B": {"least_angstrom": 4.26, "mean_angstrom": 4.31, "film_atoms": 6, "film_atoms_near_the_least": 6, "near_means_within_angstrom": 0.35}, "Ba–V": {"least_angstrom": 2.8, "mean_angstrom": 3.06, "film_atoms": 6, "film_atoms_near_the_least": 3, "near_means_within_angstrom": 0.35}}, "in_the_top_angstrom_of_a_cell_of_the_bare_face": "1 V", "area_angstrom2": 100.2, "film_principal_strains": [0.0037, -0.0621], "angle_as_laid_between_film_shortest_in_plane_bond_and_face_shortest_repeat_degrees": 12.2, "k_mesh": [3, 2, 1], "structure_relaxed_by_PET_MAD": {"cell_angstrom": [[-5.967, -5.167, 0.0], [10.442, -7.751, 0.0], [0.0, 0.0, 32.013]], "elements": ["B", "B", "B", "B", "B", "B", "B", "B", "B", "B", "B", "B", "B", "B", "B", "B", "B", "B", "B", "B", "B", "B", "B", "B", "B", "B", "V", "V", "V", "V", "V", "V", "V", "V", "V", "V", "V", "V", "V", "B", "B", "B", "B", "B", "B", "B", "B", "B", "B", "B", "B", "B", "B", "B", "B", "B", "B", "B", "B", "B", "B", "B", "B", "B", "B", "V", "V", "V", "V", "V", "V", "V", "V", "V", "V", "V", "V", "V", "B", "B", "B", "B", "B", "B", "B", "B", "B", "B", "B", "B", "B", "B", "B", "B", "B", "B", "B", "B", "B", "B", "B", "B", "B", "B", "V", "V", "V", "V", "V", "V", "V", "V", "V", "V", "V", "V", "V", "Ba", "Ba", "Ba", "Ba", "Ba", "Ba", "Ba", "Ba", "Ba", "Ba", "Ba", "Ba", "Ba", "Ba", "Ba", "Ba", "Ba", "Ba", "Ba", "Ba", "Ba", "Ba", "Ba", "Ba"], "positions_angstrom": [[-1.492, -6.028, 5.5], [-2.983, -3.444, 5.5], [2.984, -8.612, 5.5], [1.492, -6.028, 5.5], [0.0, -3.444, 5.5], [8.95, -8.612, 5.5], [5.967, -8.612, 5.5], [4.475, -6.028, 5.5], [2.984, -3.444, 5.5], [-4.475, -6.028, 5.5], [4.475, -11.196, 5.5], [7.459, -6.028, 5.5], [0.0, -8.612, 5.5], [0.0, -6.889, 5.5], [-1.492, -4.306, 5.5], [4.475, -9.473, 5.5], [2.984, -6.889, 5.5], [1.492, -4.306, 5.5], [0.0, -1.722, 5.5], [7.459, -9.473, 5.5], [5.967, -6.889, 5.5], [4.475, -4.306, 5.5], [-2.983, -6.889, 5.5], [-4.475, -4.306, 5.5], [8.95, -6.889, 5.5], [1.492, -9.473, 5.5], [-1.492, -7.751, 7.028], [-2.984, -5.167, 7.028], [2.983, -10.335, 7.028], [1.492, -7.751, 7.028], [-0.0, -5.167, 7.028], [-1.492, -2.584, 7.028], [5.967, -10.335, 7.028], [4.475, -7.751, 7.028], [2.983, -5.167, 7.028], [1.492, -2.584, 7.028], [4.475, -12.918, 7.028], [7.458, -7.751, 7.028], [5.967, -5.167, 7.028], [-1.492, -6.029, 8.507], [-2.983, -3.445, 8.507], [2.983, -8.612, 8.507], [1.492, -6.029, 8.507], [0.0, -3.445, 8.507], [8.95, -8.612, 8.507], [5.967, -8.612, 8.507], [4.475, -6.029, 8.507], [2.983, -3.445, 8.507], [-4.475, -6.029, 8.507], [4.475, -11.196, 8.507], [7.459, -6.029, 8.507], [0.0, -8.612, 8.507], [-0.0, -6.89, 8.507], [-1.492, -4.306, 8.507], [4.475, -9.474, 8.507], [2.983, -6.89, 8.507], [1.492, -4.306, 8.507], [-0.0, -1.722, 8.507], [7.458, -9.474, 8.507], [5.967, -6.89, 8.507], [4.475, -4.306, 8.507], [-2.983, -6.89, 8.507], [-4.475, -4.306, 8.507], [8.95, -6.89, 8.507], [1.492, -9.474, 8.507], [-1.491, -7.75, 10.014], [-2.985, -5.169, 10.01], [2.984, -10.336, 10.014], [1.49, -7.748, 10.012], [0.002, -5.17, 10.014], [-1.491, -2.582, 9.996], [5.964, -10.336, 10.005], [4.476, -7.752, 9.996], [2.982, -5.164, 10.013], [1.496, -2.587, 10.012], [0.001, 0.002, 10.014], [7.463, -7.748, 10.005], [5.971, -5.166, 10.007], [-1.495, -6.034, 11.56], [-2.994, -3.443, 11.526], [2.981, -8.615, 11.524], [1.489, -6.022, 11.586], [0.009, -3.452, 11.531], [8.95, -8.604, 11.538], [5.974, -8.616, 11.543], [4.48, -6.024, 11.511], [2.981, -3.446, 11.571], [-4.47, -6.032, 11.55], [4.472, -11.198, 11.584], [7.467, -6.029, 11.554], [0.006, -8.608, 11.568], [0.003, -6.886, 11.571], [-1.494, -4.313, 11.522], [4.478, -9.481, 11.545], [2.976, -6.884, 11.526], [1.496, -4.311, 11.589], [0.006, -1.722, 11.524], [7.453, -9.469, 11.538], [5.98, -6.893, 11.533], [4.478, -4.299, 11.543], [-2.985, -6.892, 11.579], [-4.483, -4.304, 11.551], [8.955, -6.884, 11.582], [1.49, -9.471, 11.558], [-1.482, -7.76, 12.937], [-2.988, -5.125, 12.924], [2.97, -10.287, 12.953], [1.532, -7.749, 12.947], [-0.054, -5.148, 12.954], [-1.485, -2.591, 12.846], [5.978, -10.33, 12.936], [4.467, -7.742, 12.85], [3.051, -5.188, 12.944], [1.462, -2.584, 12.952], [10.46, -7.805, 12.941], [7.469, -7.758, 12.938], [5.954, -5.2, 12.908], [4.022, -11.672, 15.801], [-1.134, -12.965, 15.618], [7.529, -14.196, 15.805], [2.791, -15.458, 15.592], [10.771, -16.923, 15.797], [6.06, -18.086, 15.872], [1.562, -12.356, 19.332], [2.815, -8.468, 19.422], [5.046, -14.942, 19.401], [6.309, -11.056, 19.386], [8.54, -17.517, 19.415], [9.764, -13.656, 19.463], [3.935, -11.74, 22.971], [-0.789, -13.032, 22.971], [7.416, -14.324, 22.971], [2.692, -15.616, 22.971], [10.896, -16.908, 22.971], [6.172, -18.2, 22.971], [1.573, -12.386, 26.513], [2.816, -8.511, 26.513], [5.054, -14.97, 26.513], [6.297, -11.094, 26.513], [8.534, -17.554, 26.513], [9.777, -13.678, 26.513]]}, "structure_relaxed_by_DFT": {"cell_angstrom": [[-5.967, -5.167, 0.0], [10.442, -7.751, 0.0], [0.0, 0.0, 32.013]], "elements": ["B", "B", "B", "B", "B", "B", "B", "B", "B", "B", "B", "B", "B", "B", "B", "B", "B", "B", "B", "B", "B", "B", "B", "B", "B", "B", "V", "V", "V", "V", "V", "V", "V", "V", "V", "V", "V", "V", "V", "B", "B", "B", "B", "B", "B", "B", "B", "B", "B", "B", "B", "B", "B", "B", "B", "B", "B", "B", "B", "B", "B", "B", "B", "B", "B", "V", "V", "V", "V", "V", "V", "V", "V", "V", "V", "V", "V", "V", "B", "B", "B", "B", "B", "B", "B", "B", "B", "B", "B", "B", "B", "B", "B", "B", "B", "B", "B", "B", "B", "B", "B", "B", "B", "B", "V", "V", "V", "V", "V", "V", "V", "V", "V", "V", "V", "V", "V", "Ba", "Ba", "Ba", "Ba", "Ba", "Ba", "Ba", "Ba", "Ba", "Ba", "Ba", "Ba", "Ba", "Ba", "Ba", "Ba", "Ba", "Ba", "Ba", "Ba", "Ba", "Ba", "Ba", "Ba"], "positions_angstrom": [[-1.492, -6.028, 5.5], [-2.983, -3.444, 5.5], [2.984, -8.612, 5.5], [1.492, -6.028, 5.5], [0.0, -3.444, 5.5], [8.95, -8.612, 5.5], [5.967, -8.612, 5.5], [4.475, -6.028, 5.5], [2.984, -3.444, 5.5], [-4.475, -6.028, 5.5], [4.475, -11.196, 5.5], [7.459, -6.028, 5.5], [0.0, -8.612, 5.5], [0.0, -6.889, 5.5], [-1.492, -4.306, 5.5], [4.475, -9.473, 5.5], [2.984, -6.889, 5.5], [1.492, -4.306, 5.5], [0.0, -1.722, 5.5], [7.459, -9.473, 5.5], [5.967, -6.889, 5.5], [4.475, -4.306, 5.5], [-2.983, -6.889, 5.5], [-4.475, -4.306, 5.5], [8.95, -6.889, 5.5], [1.492, -9.473, 5.5], [-1.492, -7.751, 7.028], [-2.984, -5.167, 7.028], [2.983, -10.335, 7.028], [1.492, -7.751, 7.028], [-0.0, -5.167, 7.028], [-1.492, -2.584, 7.028], [5.967, -10.335, 7.028], [4.475, -7.751, 7.028], [2.983, -5.167, 7.028], [1.492, -2.584, 7.028], [4.475, -12.918, 7.028], [7.458, -7.751, 7.028], [5.967, -5.167, 7.028], [-1.492, -6.029, 8.507], [-2.983, -3.445, 8.507], [2.983, -8.612, 8.507], [1.492, -6.029, 8.507], [0.0, -3.445, 8.507], [8.95, -8.612, 8.507], [5.967, -8.612, 8.507], [4.475, -6.029, 8.507], [2.983, -3.445, 8.507], [-4.475, -6.029, 8.507], [4.475, -11.196, 8.507], [7.459, -6.029, 8.507], [0.0, -8.612, 8.507], [0.0, -6.89, 8.507], [-1.492, -4.306, 8.507], [4.475, -9.474, 8.507], [2.983, -6.89, 8.507], [1.492, -4.306, 8.507], [0.0, -1.722, 8.507], [7.458, -9.474, 8.507], [5.967, -6.89, 8.507], [4.475, -4.306, 8.507], [-2.983, -6.89, 8.507], [-4.475, -4.306, 8.507], [8.95, -6.89, 8.507], [1.492, -9.474, 8.507], [-1.492, -7.751, 10.011], [-2.982, -5.169, 10.01], [2.985, -10.334, 10.01], [1.493, -7.752, 10.013], [0.001, -5.166, 10.013], [-1.492, -2.585, 10.01], [5.967, -10.335, 10.014], [4.476, -7.75, 10.011], [2.982, -5.17, 10.013], [1.49, -2.583, 10.014], [-0.001, -0.001, 10.009], [7.458, -7.752, 10.014], [5.966, -5.166, 10.011], [-1.493, -6.031, 11.55], [-2.985, -3.443, 11.544], [2.984, -8.614, 11.551], [1.492, -6.027, 11.554], [0.003, -3.448, 11.556], [8.948, -8.61, 11.549], [5.97, -8.614, 11.561], [4.476, -6.027, 11.547], [2.981, -3.443, 11.548], [-4.475, -6.032, 11.543], [4.474, -11.195, 11.546], [7.46, -6.031, 11.54], [0.0, -8.612, 11.547], [0.001, -6.891, 11.545], [-1.491, -4.309, 11.546], [4.478, -9.477, 11.553], [2.982, -6.889, 11.552], [1.491, -4.308, 11.558], [-0.0, -1.724, 11.549], [7.455, -9.471, 11.558], [5.969, -6.893, 11.548], [4.477, -4.304, 11.548], [-2.983, -6.892, 11.549], [-4.476, -4.304, 11.539], [8.952, -6.891, 11.546], [1.493, -9.472, 11.544], [-1.488, -7.754, 12.901], [-2.995, -5.157, 12.884], [2.974, -10.337, 12.892], [1.489, -7.749, 12.901], [-0.013, -5.182, 12.902], [-1.492, -2.586, 12.881], [5.965, -10.352, 12.914], [4.47, -7.751, 12.885], [2.997, -5.158, 12.893], [1.494, -2.58, 12.909], [10.452, -7.754, 12.886], [7.467, -7.735, 12.915], [5.977, -5.176, 12.886], [3.933, -11.708, 15.751], [-0.942, -12.997, 15.73], [7.524, -14.105, 15.777], [2.698, -15.443, 15.664], [10.822, -16.916, 15.803], [6.146, -18.028, 15.802], [1.598, -12.345, 19.427], [2.81, -8.43, 19.482], [5.051, -14.97, 19.439], [6.263, -11.02, 19.417], [8.548, -17.514, 19.523], [9.732, -13.645, 19.496], [3.928, -11.72, 23.06], [-0.796, -13.012, 23.06], [7.409, -14.304, 23.06], [2.685, -15.596, 23.06], [10.889, -16.888, 23.06], [6.166, -18.18, 23.06], [1.566, -12.366, 26.602], [2.809, -8.491, 26.602], [5.047, -14.95, 26.602], [6.29, -11.074, 26.602], [8.528, -17.534, 26.602], [9.771, -13.658, 26.602]]}, "work_of_adhesion_is_capped": "The calculated work to part is larger than the metal's own work of cohesion, so the work of adhesion is the latter. The work to part is the interface's, and a margin of under about 0.1 J/m² doesn't settle which would break first.", "run_times": ["search of a film's placings with PET-MAD (141 atoms): 175 s on 16 vCPUs (AMD EPYC).", "r²SCAN+rVV10 relaxation of a slab, 5 runs (24 to 141 atoms): 35 to 722 s each on 16 vCPUs (AMD EPYC, Intel Xeon)."]}